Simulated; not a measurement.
{"formula": "Tl2Sc2NpS6", "space_group": "C2/m", "property": "relaxed structure and formation energy", "method": {"name": "r²SCAN+rVV10", "program": "dft", "known_error": "On compounds of Pa to Cm in our tests, with or without rVV10, it missed over 50 measured formation enthalpies by 0.07 to 0.08 eV per atom and 147 volumes by 2.2% on average."}, "notes": ["A learned potential took the relaxation's first steps, and DFT finished it. No distortion of lower symmetry was looked for, except any that an order of spins or orbitals brings, so the crystal may be unstable against one.", "The values with spin–orbit coupling rest on a further run, with no atom moved and the spins started along c. All the others leave it out. With Pa to Cm we haven't tested the coupling's effect on the formation energy against measurement, and it can differ much between functionals and between programs.", "The hull is built from a list of measured and predicted phases of these elements, in the same method. Most of those were relaxed by a learned potential and then loosely by DFT, which in a few left the potential's cell as it was.", "In our tests the cohesive energies of 22 transition metals missed by 0.4 eV per atom on average, and a compound carries its elements' errors in proportion.", "In our tests the cohesive energies of Th to Cm missed by up to 1 eV per atom.", "Without spin–orbit coupling, which lowers free atoms of Tl, Pb, Bi and Po, the cohesive energy is too high.", "A label such as S1 counts that element's sites, in the structure's order.", "Our list of phases has no other structure of this formula, so none was compared.", "A partly filled 5f shell has several states in r²SCAN, and a calculation can end in one that is up to 0.1 eV per atom above the lowest, with another gap and another ranking of the magnetic orders.", "The moments on neptunium are the spins alone, without the orbital moment, which opposes the spin and is usually as large or larger. The real moments on neptunium, and their order, may be quite different, or they may vanish.", "Neptunium has no stable isotope, so this crystal is radioactive.", "With spin–orbit coupling a gap in r²SCAN+rVV10 is usually too narrow, so it needn't be nearer the real one than the gap without.", "r²SCAN+rVV10 can choose the wrong magnetic order, or give one to a crystal that really has none."], "caution": "Some of these results are doubtful; see the notes after them.", "structure": {"cell": {"a": 6.597, "b": 11.482, "c": 7.794, "beta": 106.4}, "sites": [["Tl", "4g", 0, 0.1656, 0], ["Sc", "4h", 0, 0.333, 0.5], ["Np", "2c", 0, 0, 0.5], ["S", "4i", 0.2795, 0, 0.3083], ["S", "8j", 0.234, 0.1717, 0.6913]], "relaxed_in": "r²SCAN+rVV10", "before_relaxation": {"source": "a calculated one from the Alexandria database", "space_group": "C2/m", "cell": {"a": 6.631, "b": 11.541, "c": 7.907, "beta": 106.43}, "sites": [["Tl", "4g", 0, 0.1663, 0], ["Sc", "4h", 0, 0.3328, 0.5], ["Np", "2c", 0, 0, 0.5], ["S", "4i", 0.2774, 0, 0.3114], ["S", "8j", 0.2324, 0.1712, 0.6886]]}}, "values": {"formation_energy_eV_per_atom": -1.653, "energy_above_hull_meV_per_atom": 22, "cohesive_energy_eV_per_atom": 4.97, "band_gap_eV": 1.33, "gap_is_direct": true, "least_direct_gap_eV": 1.33, "density_g_per_cm3": 5.44, "volume_Å3_per_atom": 25.74, "magnetic_order": "antiferromagnetic", "kind_of_order_is_decided_in_this_method": false, "net_moment_μB_per_formula_unit": 0.0, "formation_energy_with_spin_orbit_eV_per_atom": -1.622, "band_gap_with_spin_orbit_eV": 1.19, "dimensions_of_bonding": 3, "is_polar": false, "nearest_neighbours_Å": {"Sc–S": 2.6, "Np–S": 2.68, "Tl–S": 3.16}, "neighbours": {"Tl": "6 S (2 at 3.16, 2 at 3.20 and 2 at 3.21 Å)", "Sc": "6 S (2 at 2.60 and 4 at 2.61 Å) [ScS₆ octahedron, angles 85 to 93°]", "Np": "6 S at 2.68 Å [NpS₆ octahedron, angles 85 to 95°]", "S1": "2 Sc at 2.61 Å, 1 Np at 2.68 Å and 2 Tl at 3.21 Å", "S2": "2 Sc at 2.60 and 2.61 Å, 1 Np at 2.68 Å and 2 Tl at 3.16 and 3.20 Å"}, "shortest_distances_of_other_pairs_Å": {"Tl–Tl": 3.8, "Sc–Sc": 3.81, "Sc–Np": 3.82}, "lowest_mixture_of_other_formulas": [{"formula": "TlScS2", "space_group": "P6_3/mmc", "share_of_atoms": 0.727, "formation_energy_eV_per_atom": -1.608, "structure_is_from": "the Materials Project"}, {"formula": "Np3S5", "space_group": "Pnma", "share_of_atoms": 0.182, "formation_energy_eV_per_atom": -2.07, "structure_is_from": "the Materials Project"}, {"formula": "NpS3", "space_group": "P2_1/m", "share_of_atoms": 0.091, "formation_energy_eV_per_atom": -1.421, "structure_is_by_analogy": true}], "energy_above_that_mixture_meV_per_atom": 22}, "notes_on_the_results": {"notes": ["Through its 6 S, Tl shares edges with 3 Tl, 4 Sc and 2 Np, and corners with 4 Sc and 2 Np. Through its 6 S, Sc shares edges with 4 Tl, 3 Sc and 3 Np, and corners with 4 Tl. Through its 6 S, Np shares edges with 4 Tl and 6 Sc, and corners with 4 Tl.", "The formation energy is relative to hcp Tl, hcp Sc (ferromagnetic in r²SCAN+rVV10, unlike the real metal; the moments lower that metal by about 40 meV per Sc atom), α-Np and orthorhombic S₈.", "The magnetic order is undecided, since the orders that were compared may have ended in different structures or states.", "Its gap is called direct or indirect in the zone of the magnetic cell, which is twice as large as the crystal's primitive cell and folds its bands. r²SCAN puts the filled 5f levels of neptunium too high and the empty ones too low, so the real gap may be much wider than r²SCAN's."]}, "run_times": {"relaxation_and_ground_state": ["The learned potential PET-OMat, first guess at the structure, which DFT may not use (11 atoms): 8 s on 4 vCPUs (AMD EPYC).", "r²SCAN+rVV10 single point, 9 runs: from 22 s (11 atoms, 3×3×3 k-mesh, light settings) to 93 s (22 atoms, 12 k-points, spin-polarised, light settings) on 4 vCPUs, summing to 7.4 min.", "r²SCAN+rVV10 single point, 2 runs (22 atoms, 18 k-points, spin-polarised, light settings): 37 to 40 s each on 16 vCPUs.", "r²SCAN+rVV10 relaxation, 3 runs (spin-polarised): from 79 s (11 atoms, 180 k-points, 5 steps) to 3.2 min (22 atoms, 90 k-points, 2 steps) on 16 vCPUs, summing to 6.0 min.", "r²SCAN+rVV10 single point with band energies, 3 runs (22 atoms, spin-polarised): from 46 s (18 k-points, bands at 13 k-points) to 2.7 min (90 k-points, bands at 32 k-points) on 16 vCPUs, summing to 5.5 min.", "r²SCAN+rVV10+SOC single point with band energies, 2 runs (22 atoms, 18 k-points): 7.4 min (bands at 13 k-points) and 26 min (with a search for the band edges over many further k-points) on 16 vCPUs.", "Together these used 13 vCPU-hours."]}}